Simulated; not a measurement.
{"formula": "LaFe4Sb12", "space_group": "Im-3", "property": "sound speeds, the Debye temperature, and rough estimates of the thermal conductivity", "method": {"name": "Christoffel's equation for sound, starting from the crystal as relaxed in PBEsol", "program": "dft", "run_in": "PBEsol", "by_quantity": ["Debye temperature, longitudinal speed of sound, transverse speed of sound: PBEsol, from the elastic constants"], "in_general": "The elastic constants, from strained cells in the ground state's own method, give the speeds and the Debye temperature. Cahill's model gives the conductivity of a glass, and Slack's formula a rough one for the crystal, with no scattering calculated and the anharmonicity guessed from Poisson's ratio. In our test on 51 measured crystals, with r²SCAN's elastic constants, Slack's was typically off by a factor of 2.6, either way. The ground state's own program gives the stresses. Our own scripts fit the elastic constants to them, and apply the published formulas."}, "structure": {"cell": {"a": 9.053}, "sites": [["La", "2a", 0, 0, 0], ["Fe", "8c", 0.25, 0.25, 0.25], ["Sb", "24g", 0, 0.1635, 0.3352]], "relaxed_in": "PBEsol", "starting_structure": "a calculated one from the Materials Project"}, "values": {"longitudinal_sound_speed_of_a_polycrystal_in_km/s": 4.73, "shear_sound_speed_of_a_polycrystal_in_km/s": 2.76, "Debye_mean_of_the_sound_speeds_in_km/s": 3.04, "highest_sound_speed_in_any_direction_in_km/s": 5.14, "lowest_sound_speed_in_any_direction_in_km/s": 2.47, "acoustic_impedance_of_a_polycrystal_in_MRayl": 38.6, "Debye_temperature_from_the_elastic_constants_in_K": 324, "least_lattice_thermal_conductivity_at_300_K_by_Cahill's_model_in_W/(m_K)": 0.68, "lattice_thermal_conductivity_at_300_K_by_Slack's_formula_in_W/(m_K)": null}, "notes_on_the_results": {"notes": ["Sound, from the elastic constants by the DFT code's PBEsol: in a polycrystal 4.73 km/s lengthwise and 2.76 in shear, from a bulk modulus of 99.9 GPa, a shear modulus of 62.2 GPa and a density of 8.16 g/cm³. Its acoustic impedance is 38.6 MRayl.", "The three waves' speeds in km/s are 5.14, 2.47 and 2.47 along a. Over all directions they range from 2.47 to 5.14.", "Debye temperature: 324 K, from a mean speed of 3.04 km/s, which is over the single crystal's directions and weights the slowest waves most.", "Cahill's model gives 0.68 W/(m K) at 300 K for the conductivity that its lattice would have as a glass, which is roughly the least that it could have.", "In PBEsol it is a metal, whose electrons carry and scatter heat, so Slack's estimate is left out."]}, "run_times": {"this_calculation": ["PBEsol relaxation in a fixed cell for the elastic constants, 3 runs (17 atoms, 9×9×9 k-mesh, spin-polarised): from 92 s (3 steps) to 32 min (5 steps) on 16 vCPUs, summing to 41 min."]}}